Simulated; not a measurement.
{"formula": "CdAlSbS", "space_group": "R3m", "property": "point defect", "of": {"defect": "Sb on S's site"}, "method": {"name": "HSE06 supercell at one k-point, with the atoms held where r²SCAN+rVV10 left them after a search in PBEsol, and corrected for its size", "program": "VASP 6.6.1, with our DFT code for the band gap and the permittivities, and pydefect 0.10.1 for the correction", "known_error": "This sort of defect wasn't checked systematically, but donors' levels deeper than 0.1 eV were 0.3 eV from measured ones on average, and anion vacancies' 0.5 eV; it binds localised holes less deeply than our study in r²SCAN, by up to 2 eV in the widest gaps."}, "notes": ["Charges from +1 to −1 were calculated, in a supercell of 48 atoms whose images lie 11.2 Å apart. There, at one mean-value k-point, away from Γ, VASP relaxed eight defect structures with PBEsol, and then, with r²SCAN+rVV10, the best at each charge that the defect held. A relaxation stops, often at its first step in the second functional, once it is predicted to gain under 4 meV more in the first or 8 meV in the second, and that gain is counted. One that runs out of steps may have up to 50 meV left. The size correction (after Kumagai and Oba) uses a static permittivity of 10.4 to 10.7 by axis.", "Only the nearest neighbours are listed, so longer bonds may be left out.", "The remaining notes are on the crystal's structure and ground state.", "Without spin–orbit coupling, a narrow gap in r²SCAN+rVV10 of a compound of Sb, Te, Hg or Tl can be too wide as well as too narrow.", "With spin–orbit coupling a gap in r²SCAN+rVV10 is usually too narrow, so it needn't be nearer the real one than the gap without."], "values": {"host_band_gap_eV": 1.05, "stable_charges": [0, -1], "further_charges_may_be_stable": true, "transition_levels": [{"charges": "0/-1", "above_valence_band_eV": 0.09, "below_conduction_band_eV": 0.96}]}, "structure": {"cell": {"a": 4.267, "c": 20.548}, "sites": [["Cd", "3a", 0, 0, 0], ["Al", "3a", 0, 0, 0.4883], ["Sb", "3a", 0, 0, 0.8657], ["S", "3a", 0, 0, 0.3769]], "relaxed_in": "r²SCAN+rVV10", "starting_structure": "a calculated one, made by putting other elements into a structure from the Materials Project or the Crystallography Open Database and relaxing it with the learned potential PET-OMat"}, "ground_state": {"method": "r²SCAN+rVV10", "program": "our DFT code", "energy_above_hull_meV_per_atom": 36, "magnetic_order": "none"}, "notes_on_the_results": {"notes": ["VASP then ran HSE06 on two of the defect's structures and on the perfect cell, with the atoms held. Those are the states that were stable in r²SCAN or might become so, and the hybrid hasn't tested any other charge. The valence-band top is the perfect cell's highest level, moved by r²SCAN's step from its k-point to the true top, and the gap of 1.0 eV is HSE06's by our DFT code. These values leave out spin–orbit coupling, which narrows the ground state's gap by 0.20 eV.", "As the Fermi level rises through the gap, the defect's charge goes from 0 to −1. (0/−1) lies 0.09 eV above the valence-band top and 0.96 eV below the conduction-band bottom. No positive state was found to be stable in the gap (but no starting structure put a second hole into the first one's distortion).", "Counting from the valence-band top, the study from r²SCAN+rVV10's energies, in the same gap, has (0/−1) at 0.19 eV. That study's energy at a charge of 0 isn't plain r²SCAN's, whose self-interaction tends to spread a carrier. The trapped hole's energy is taken from its orbital, as calculated in the same structure without that carrier.", "At a charge of −1, it has 1 Al at 2.55 Å and 3 Cd at 2.71 Å, where S had 1 Al at 2.29 Å and 3 Cd at 2.62 Å. At a charge of 0, with one unpaired electron and 51% of the atoms' spin on two Sb, it has 1 Al at 2.63 Å and 3 Cd at 2.73 to 2.78 Å, where S had 1 Al at 2.29 Å and 3 Cd at 2.62 Å."]}, "run_times": {"this_property": ["Our DFT code, r²SCAN single point, 2 runs (4 atoms): 5 s (108 k-points) and 8 s (392 k-points) on 4 vCPUs.", "Our DFT code, r²SCAN single point with band energies, 4 runs (4 atoms, 242 k-points): from 4 s (bands at 12 k-points) to 12 s (bands at 150 k-points) on 4 vCPUs, summing to 28 s.", "Our DFT code, HSE06 single point with band energies (4 atoms, 196 k-points, bands at 1 k-point): 20 s on 16 vCPUs (AMD EPYC 9R45).", "Our DFT code, r²SCAN single point with band energies (4 atoms, 196 k-points, bands at 4 k-points): 3 s on 4 vCPUs (Intel Xeon 6975P-C).", "Our DFT code, r²SCAN DFPT Γ-point phonons, permittivity and Born charges with their ground state (4 atoms, 392 k-points, further k-points of its own for the field's response): 3.9 min on 4 vCPUs (Intel Xeon Platinum 8259CL).", "pydefect, finite-size charge corrections, 11 runs: 2 to 3 s each on 4 vCPUs (AMD EPYC), summing to 28 s.", "Its runs, timed or not, include those on the perfect crystal, and the semilocal search for the defect's structures."]}}